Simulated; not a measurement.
{"formula": "Sc3PdAl3Sn2", "space_group": "P-62m", "property": "relaxed structure and formation energy", "method": {"name": "r²SCAN", "program": "dft", "known_error": "On alloys and other crystals with few anions or none in our tests, it missed measured formation enthalpies by 0.05 eV per atom and volumes by 1.5% on average. Its competing phases and elements may have used any of our builds. Put on one zero, their energies agreed within 0.13 meV per atom in nine of ten, but about one magnetic run in fifty ended in another state."}, "notes": ["A learned potential took the relaxation's first steps, and DFT finished it. No distortion of lower symmetry was looked for, except any that an order of spins or orbitals brings, so the crystal may be unstable against one.", "The values with spin–orbit coupling rest on a further run, with no atom moved. All the others leave it out.", "The hull is built from a list of measured and predicted phases of these elements, in the same method. Most of those were relaxed by a learned potential and then loosely by DFT, which in a few left the potential's cell as it was.", "In our tests the cohesive energies of 22 transition metals missed by 0.4 eV per atom on average, and a compound carries its elements' errors in proportion.", "The states at the Fermi level are averaged over about 0.1 eV.", "The formation energy is relative to hcp Sc (ferromagnetic in r²SCAN, unlike the real metal; the moments lower that metal by about 40 meV per Sc atom), fcc Pd (ferromagnetic in r²SCAN, unlike the real metal; the moments lower that metal by about 10 meV per Pd atom), fcc Al and grey Sn.", "Our list of phases has no other structure of this formula, so none was compared.", "r²SCAN puts grey tin, the reference for Sn, about 0.1 eV per atom too far below white tin, the metal (against the real difference in Mehl et al., arXiv:2010.07168). So a metal's formation energy can be about 0.1 eV too high for each Sn atom, as our fit to measured intermetallics also finds, with a wide scatter. That changes its energy above the hull only where elemental Sn is a competing phase."], "structure": {"cell": {"a": 6.99, "c": 4.164}, "sites": [["Sc", "3f", 0.4012, 0, 0], ["Pd", "1a", 0, 0, 0], ["Al", "3g", 0.7725, 0, 0.5], ["Sn", "2d", "1/3", "2/3", 0.5]], "relaxed_in": "r²SCAN", "before_relaxation": {"source": "a calculated one from the Alexandria database", "space_group": "P-62m", "cell": {"a": 7.032, "c": 4.163}, "sites": [["Sc", "3f", 0.4011, 0, 0], ["Pd", "1a", 0, 0, 0], ["Al", "3g", 0.7717, 0, 0.5], ["Sn", "2d", "1/3", "2/3", 0.5]]}}, "values": {"formation_energy_eV_per_atom": -0.686, "energy_above_hull_meV_per_atom": 24, "cohesive_energy_eV_per_atom": 4.41, "band_gap_eV": 0.0, "states_at_fermi_level_per_eV_per_atom": 0.45, "unenhanced_sommerfeld_coefficient_mJ_per_K2_per_mol_of_atoms": 1.07, "density_g_per_cm3": 5.27, "volume_Å3_per_atom": 19.58, "magnetic_order": "none", "formation_energy_with_spin_orbit_eV_per_atom": -0.687, "band_gap_with_spin_orbit_eV": 0.0, "states_at_fermi_level_with_spin_orbit_per_eV_per_atom": 0.45, "dimensions_of_bonding": 3, "is_polar": false, "nearest_neighbours_Å": {"Pd–Al": 2.62, "Al–Sn": 2.77, "Sc–Pd": 2.8}, "neighbours": {"Sc": "1 Pd at 2.80 Å, 4 Sn at 2.98 Å, 6 Al (4 at 3.20 and 2 at 3.33 Å) and 4 Sc at 3.69 Å", "Pd": "6 Al at 2.62 Å and 3 Sc at 2.80 Å", "Al": "2 Pd at 2.62 Å, 2 Al at 2.75 Å, 2 Sn at 2.77 Å and 6 Sc (4 at 3.20 and 2 at 3.33 Å)", "Sn": "3 Al at 2.77 Å and 6 Sc at 2.98 Å"}, "lowest_mixture_of_other_formulas": [{"formula": "Sc4Pd9Al24", "space_group": "P-1", "share_of_atoms": 0.457, "formation_energy_eV_per_atom": -0.713, "structure_is_by_analogy": true}, {"formula": "Sc11Al2Sn8", "space_group": "I4/mmm", "share_of_atoms": 0.389, "formation_energy_eV_per_atom": -0.707, "structure_is_by_analogy": true}, {"formula": "ScSn", "space_group": "I4_1/amd", "share_of_atoms": 0.086, "formation_energy_eV_per_atom": -0.695, "structure_is_by_analogy": true}, {"formula": "Sc6Sn5", "space_group": "Ibam", "share_of_atoms": 0.068, "formation_energy_eV_per_atom": -0.729, "structure_is_from": "the Materials Project"}], "energy_above_that_mixture_meV_per_atom": 24}, "notes_on_the_results": {"notes": ["No lower state came from starting with parallel or opposed spins."]}, "run_times": {"relaxation_and_ground_state": ["The learned potential PET-MAD, first guess at the structure, which DFT may not use (9 atoms): 15 s on 4 vCPUs (AMD EPYC).", "r²SCAN single point, 11 runs: from 9 s (9 atoms, 225 k-points, light settings) to 28 s (18 atoms, 5×5×5 k-mesh, spin-polarised, light settings) on 4 vCPUs (AMD EPYC), summing to 3.0 min.", "r²SCAN single point, 3 runs (18 atoms, spin-polarised, light settings): from 24 s to 24 s (both of those: 180 k-points) on 16 vCPUs (AMD EPYC), summing to 72 s.", "r²SCAN relaxation (9 atoms, 243 k-points, 5 steps): 20 s on 4 vCPUs (AMD EPYC).", "r²SCAN single point with band energies (9 atoms, 360 k-points, bands at 134 k-points): 11 s on 16 vCPUs (AMD EPYC).", "r²SCAN single point with density of states (9 atoms, 175 k-points, 1,400-point k-mesh for the density of states): 18 s on 4 vCPUs (AMD EPYC).", "r²SCAN+SOC single point with density of states (9 atoms, 175 k-points, 1,400-point k-mesh for the density of states): 25 s on 16 vCPUs (AMD EPYC).", "Together these used 45 vCPU-minutes."]}}